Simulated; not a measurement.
{"formula": "InGa7As8", "space_group": "F-43m", "property": "point defect", "of": {"defect": "Pr on In's site"}, "method": {"name": "HSE06 supercell at one k-point, with the atoms held where r²SCAN left them after a search in PBEsol, and corrected for its size, with the 4f electrons of Pr held in the core, as many as Pr³⁺ has", "program": "VASP 6.6.1, with our DFT code for the band gap and the permittivities, and pydefect 0.10.1 for the correction", "known_error": "This sort of defect wasn't checked systematically, but donors' levels deeper than 0.1 eV were 0.3 eV from measured ones on average, and anion vacancies' 0.5 eV; any level at which the 4f shell of Pr gains or loses an electron is missing, and so is any charge that needs one."}, "notes": ["The 4f electrons of Pr are held in the core, so any band edge, level or trapping that they would bring is left out.", "An electron that might trap itself beside it wasn't sought. Only the nearest neighbours are listed, so longer bonds may be left out."], "structure": {"cell": {"a": 11.448}, "sites": [["In", "4a", 0, 0, 0], ["Ga", "4b", 0.5, 0.5, 0.5], ["Ga", "24g", 0.0001, 0.25, 0.25], ["As", "16e", 0.1298, 0.1298, 0.1298], ["As", "16e", 0.625, 0.625, 0.625]], "relaxed_in": "r²SCAN", "starting_structure": "an ordered model of a disordered alloy, made by putting other elements into a structure from the Materials Project or the Crystallography Open Database and relaxing it with the learned potential PET-OMat"}, "values": {"host_band_gap_eV": 1.05, "stable_charges": [0], "transition_levels": []}, "ground_state": {"method": "r²SCAN", "program": "our DFT code", "energy_above_hull_meV_per_atom": 14, "magnetic_order": "none"}, "notes_on_the_results": {"notes": ["Charges from +2 to −2 were calculated, in a supercell of 64 atoms whose images lie 11.4 Å apart. There, at one mean-value k-point, away from Γ, VASP relaxed 13 defect structures with PBEsol, and then, with r²SCAN, the best at each charge that the defect held. A relaxation stops, often at its first step in the second functional, once it is predicted to gain under 4 meV more in the first or 8 meV in the second, and that gain is counted. One that runs out of steps may have up to 50 meV left. The size correction (after Kumagai and Oba) uses a static permittivity of 14.1.", "VASP then ran HSE06 on two of the defect's structures and on the perfect cell, with the atoms held. Those are the states that were stable in r²SCAN or might become so, and the hybrid hasn't tested any other charge. The valence-band top is the perfect cell's highest level, moved by r²SCAN's step from its k-point to the true top, and the gap of 1.1 eV is HSE06's by our DFT code.", "The defect is neutral at every Fermi level, with no level found in the gap. No positive state was found to be stable in the gap (though the crossing (+2/0) lies only 0.09 eV inside the valence band). No negative state was found to be stable in the gap.", "Counting from the valence-band top, the study from r²SCAN's energies, in the same gap, has no level in the gap.", "At a charge of 0, it has 4 As at 2.73 to 3.16 Å and 3 Ga at 3.31 Å, where In had 4 As at 2.57 Å, and lies 1.1 Å off the site.", "The remaining notes are on the crystal's structure and ground state.", "At its size, the gap in r²SCAN is typically 20 to 40% too narrow, by our tests, and can be under half the real one."]}, "run_times": {"this_property": ["Our DFT code, r²SCAN single point (16 atoms, 3×3×3 k-mesh): 6 s on 4 vCPUs (AMD EPYC).", "Our DFT code, HSE06 single point (16 atoms, 4×4×4 k-mesh): 68 s on 16 vCPUs (AMD EPYC).", "Our DFT code, r²SCAN single point with band energies (16 atoms, 4×4×4 k-mesh, bands at 4 k-points): 10 s on 4 vCPUs (AMD EPYC).", "Our DFT code, r²SCAN DFPT Γ-point phonons, permittivity and Born charges with their ground state (16 atoms, 5×5×5 k-mesh, 5×5×5 k-mesh for the density and further k-points of its own for the field's response): 1.9 min on 16 vCPUs (AMD EPYC).", "pydefect, finite-size charge corrections, 14 runs: 2 to 3 s each on 4 vCPUs, summing to 39 s.", "Its runs, timed or not, include those on the perfect crystal, and the semilocal search for the defect's structures."]}}